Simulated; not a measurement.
{"formula": "LaPdGa6", "space_group": "P4/mmm", "property": "electric field gradients and quadrupole couplings", "method": {"name": "r²SCAN", "program": "dft", "known_error": "In our tests on 74 crystals, 83 quadrupole couplings of various elements lay typically 10% from the measured ones, and within 25% four times in five, though small ones can be far off."}, "notes": ["The gradients are for atoms at rest. Vzz is the tensor's principal value of largest size. A coupling is the size of eQVzz/h, for the isotope's tabulated quadrupole moment Q (Stone, IAEA, INDC(NDS)-0833, 2021). A site's number counts its element's sites in the structure's order."], "caution": "Some of these results are doubtful; see the notes after them.", "values": {"sites": {"La": {"Vzz_1e21_V_per_m2": 2.81, "asymmetry": 0.0, "isotope": "139La", "quadrupole_coupling_size_MHz": 14.0, "highest_NQR_line_MHz": 3.0}, "Pd": {"Vzz_1e21_V_per_m2": null}, "Ga1": {"Vzz_1e21_V_per_m2": -2.49, "asymmetry": 0.0, "Vzz_axis": "along c (towards a neighbouring Ga)", "isotope": "69Ga", "quadrupole_coupling_size_MHz": 10.3, "highest_NQR_line_MHz": 5.14}, "Ga2": {"Vzz_1e21_V_per_m2": 6.45, "asymmetry": 0.23, "Vzz_axis": "at right angles to c", "isotope": "69Ga", "quadrupole_coupling_size_MHz": 26.7, "highest_NQR_line_MHz": 13.5}}}, "structure": {"cell": {"a": 4.402, "c": 7.842}, "sites": [["La", "1a", 0, 0, 0], ["Pd", "1b", 0, 0, 0.5], ["Ga", "2h", 0.5, 0.5, 0.1544], ["Ga", "4i", 0, 0.5, 0.3297]], "relaxed_in": "r²SCAN", "starting_structure": "a calculated one from the Materials Project"}, "ground_state": {"method": "r²SCAN", "program": "dft", "energy_above_hull_meV_per_atom": 0, "magnetic_order": "none"}, "notes_on_the_results": {"notes": ["In 10²¹ V/m², Vzz comes out as +1.25 (asymmetry 0.00) at Pd. That isn't given as a value, since it's what is left of large parts that cancel, on which our codes have disagreed.", "By Löwdin's projections, Ga1's p orbital along the axis of Vzz holds 0.77 electrons, and the two across it 0.76 each on average; Ga2's p orbital along the axis of Vzz holds 0.57 electrons, and the two across it 0.74 each on average. These counts move charge from anions to cations, so they compare only between sites with like neighbours, and to about 0.03 electron. So small an imbalance says little about the gradient.", "At La, a coarser mesh of k-points may change the gradient by up to a quarter, or by 0.04 × 10²¹ V/m² where it is small."]}, "run_times": {"this_property": ["r²SCAN single point with electric field gradients (8 atoms, 2,700 k-points): 22 s on 16 vCPUs (Intel Xeon).", "r²SCAN single point with electric field gradients (8 atoms, 1,210 k-points): 13 s on 4 vCPUs (AMD EPYC).", "r²SCAN single point (8 atoms, 576 k-points): 13 s on 4 vCPUs (AMD EPYC).", "Together these used 7.6 vCPU-minutes."]}}